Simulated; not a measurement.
{"formula": "Ti2NiGe2", "space_group": "C2/m", "property": "band gap", "method": {"name": "HSE06, without phonons or spin–orbit coupling", "program": "dft", "known_error": "In our tests HSE06 closed several narrow gaps, of up to 0.3 eV, and an optical one of 0.75 eV. A zero can also be false where the real crystal has a lower symmetry."}, "caution": "The crystal's structure or ground state is in some doubt; see the notes after the results.", "values": {"band_gap_eV": 0.0}, "structure": {"cell": {"a": 9.417, "b": 3.834, "c": 9.158, "beta": 116.83}, "sites": [["Ti", "4i", 0.0018, 0, 0.1729], ["Ti", "4i", 0.179, 0, 0.6045], ["Ni", "4i", 0.2875, 0, 0.1613], ["Ge", "4i", 0.3503, 0, 0.9344], ["Ge", "4i", 0.4613, 0, 0.6166]], "relaxed_in": "r²SCAN", "starting_structure": "a calculated one from the Alexandria database"}, "ground_state": {"method": "r²SCAN", "program": "dft", "energy_above_hull_meV_per_atom": 84, "band_gap_eV": 0.0, "magnetic_order": "ferromagnetic", "kind_of_order_is_decided_in_this_method": false}, "notes_on_the_results": {"notes": ["Neither spin has a gap at the Fermi level in HSE06.", "The remaining notes are on the crystal's structure and ground state.", "The magnetic order is undecided, since the lowest states are too close to rank with confidence. DFT often gives a metal weak moments that the real one lacks, so this one's may not be real."]}, "run_times": {"this_property": ["HSE06 single point with band energies (10 atoms, 135 k-points, bands at 11 k-points, spin-polarised): 3.4 min on 16 vCPUs (Intel Xeon)."]}}